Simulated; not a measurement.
{"formula": "CsAgVBr6", "space_group": "C2", "property": "magnetic ground state among collinear orders", "method": {"name": "r²SCAN+U+rVV10 (U = 1 eV on V)", "program": "dft", "known_error": "On oxides and halides with a U in our tests, it told rightly whether a magnet has a net moment or is an antiferromagnet in 158 of 184, missed measured ordered moments by 0.3 μB on average, and gave an order to 10 of 11 that really have none. Its competing phases and elements may have used any of our builds. Put on one zero, their energies agreed within 0.13 meV per atom in nine of ten, but about one magnetic run in fifty ended in another state."}, "notes": ["The moments are spins alone, and a site's is that within a sphere whose radius is about 0.4 of its atom's shortest bond.", "A label such as Br1 counts that element's sites, in the structure's order.", "With a U, an order of the d orbitals can distort a crystal far more than it really does."], "caution": "Some of these results are doubtful; see the notes after them.", "structure": {"cell": {"a": 7.144, "b": 11.391, "c": 7.983, "beta": 93.71}, "sites": [["Cs", "2a", 0, 0, 0], ["Ag", "2b", 0, 0.6953, 0.5], ["V", "2b", 0, 0.349, 0.5], ["Br", "4c", 0.1273, 0.5221, 0.6888], ["Br", "4c", 0.1552, 0.2148, 0.7065], ["Br", "4c", 0.2018, 0.8525, 0.667]], "relaxed_in": "r²SCAN+U+rVV10 (U = 1 eV on V)", "starting_structure": "a calculated one from the Alexandria database"}, "values": {"magnetic_order": "antiferromagnetic", "kind_of_order_is_decided_in_this_method": false, "net_moment_μB_per_formula_unit": 0.0, "site_moments_μB": {"Ag": [0.3, -0.3], "V": [1.82, -1.82], "Br1": [0.14, -0.14], "Br3": [0.12, -0.12], "Br2": [0.05, -0.05]}, "list_of_orders": [{"order": "the ground state's order (spins opposed in none of the V–V pairs at 6.72 Å and all at 7.98 Å)", "energy_meV_per_magnetic_atom": -0.4}, {"order": "spins opposed in none of the V–V pairs at 6.72 Å and half at 7.98 Å", "energy_meV_per_magnetic_atom": -0.2}, {"order": "parallel spins on V with Ag opposed", "energy_meV_per_magnetic_atom": 0}, {"order": "spins opposed in all of the V–V pairs at 6.72 Å and all at 7.98 Å", "energy_meV_per_magnetic_atom": 2.8}]}, "ground_state": {"method": "r²SCAN+U+rVV10", "program": "dft", "energy_above_hull_meV_per_atom": 89}, "notes_on_the_results": {"notes": ["By their coarse meshes of k-points, the list's energies can be several meV off.", "The crystal's relaxation began in space group P312 with 9 atoms in the primitive cell, and didn't keep that symmetry.", "The magnetic order is undecided, since the lowest states are too close to rank with confidence. One of them has a net moment of 1.0 μB per formula unit, and the values are for another. Spins are parallel out to 7.14 Å, and opposed in all of the V–V pairs at 7.98 Å and in all at 10.26 Å. The spins form alternating (001) layers, 8.0 Å apart.", "This is the lowest state found from 14 collinear starts. The list's distances and energies, per V, are from rougher runs with fewer k-points, on the structure relaxed from parallel spins. With the full k-points, and relaxed only where that promised a gain, this state lies 0.4 meV per V below the state whose large V spins are parallel. Relaxing this order promised next to no gain, so its structure is the one to which the parallel start relaxed. The gap depends on the order: in r²SCAN+U+rVV10 and on the same k-points, another state, with a net moment of 1.0 μB per formula unit, has a gap that is 0.06 eV narrower. The list leaves out further states, from +3.1 up.", "The electrons with a U may settle in several states, and this is the lowest that a search found in this cell. The orbitals with a U have less symmetry than the starting structure, and the atoms were free to follow. A run that starts from free atoms' orbitals, with high parallel spins, ends instead in another insulating state. That lies 3 meV per atom above the lowest state that a search of the orbitals finds, with both on a starting guess that a learned potential had relaxed and DFT hadn't.", "The crystal has moments on Ag, which has no U, and in our tests on such compounds the gap in r²SCAN+U+rVV10 was typically a third of HSE06's."]}}